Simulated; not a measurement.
{"formula": "K2U7O22", "space_group": "Pbam", "property": "refractive index and optical absorption", "method": {"name": "r²SCAN by independent particles, moved to HSE06's gap, without excitons, local fields, phonons or spin–orbit coupling", "program": "dft", "known_error": "In our tests on 54 crystals with direct gaps over 1.2 eV, it missed the refractive index measured below the gap by 3% on average, while Abbe numbers were about a quarter too high, and absorption near the edge was often only half the measured."}, "notes": ["The onsets share the error of HSE06's gap.", "Coordinates of k are in the reciprocal axes of the conventional cell.", "The remaining notes are on the crystal's structure and ground state.", "Where empty 5f levels set the gap, that in r²SCAN can be far narrower than a hybrid functional's, and we haven't tested it against measurement.", "With spin–orbit coupling a gap in r²SCAN is usually too narrow, so it needn't be nearer the real one than the gap without."], "caution": "Some of these results are doubtful; see the notes after them.", "values": {"refractive_index_at_long_wavelengths": 2.01, "electronic_permittivity": 4.04, "refractive_index_at_589_nm": 2.07, "refractive_index_at_589_nm_by_polarisation": {"along a": 2.05, "along b": 2.1, "along c": 2.06}, "birefringence_at_long_wavelengths": 0.051, "birefringence_at_589_nm": 0.048, "abbe_number": 21, "onset_of_direct_absorption_at_1_per_μm_eV": 3.73, "onset_above_band_gap_eV": 0.28, "onset_of_direct_absorption_at_10_per_μm_eV": 4.19, "direct_absorption_at_589_nm_per_μm": 0, "efficiency_of_an_ideal_solar_cell_0.5_μm_thick_by_direct_absorption_percent": 0.7}, "structure": {"cell": {"a": 6.957, "b": 19.675, "c": 7.262}, "sites": [["K", "4g", 0.1905, 0.3129, 0], ["U", "2b", 0, 0, 0.5], ["U", "4g", 0.2294, 0.044, 0], ["U", "4h", 0.023, 0.7839, 0.5], ["U", "4h", 0.0532, 0.5968, 0.5], ["O", "4e", 0, 0, 0.193], ["O", "4g", 0.1095, 0.1232, 0], ["O", "4g", 0.1647, 0.461, 0], ["O", "4h", 0.0689, 0.0938, 0.5], ["O", "4h", 0.163, 0.3262, 0.5], ["O", "4h", 0.193, 0.4867, 0.5], ["O", "4h", 0.205, 0.6929, 0.5], ["O", "8i", 0.0247, 0.7803, 0.251], ["O", "8i", 0.0805, 0.5928, 0.241]], "relaxed_in": "r²SCAN", "starting_structure": "a calculated one from the Materials Project"}, "ground_state": {"method": "r²SCAN", "program": "dft", "energy_above_hull_meV_per_atom": 9, "magnetic_order": "none"}, "notes_on_the_results": {"notes": ["Every transition is moved up by 1.74 eV, which makes the least direct gap 3.47 eV, as in HSE06. That is also its band gap, to within 0.02 eV.", "The transition across r²SCAN's least direct gap, at the zone-boundary point k = (0, 0, 0.5), is forbidden or nearly so: its Kane energy 2|p|²/m is under 0.01 eV. The first transition at that point whose mean Kane energy is 1 eV or more lies 1.73 eV higher.", "Some polarisation reaches 1 per μm at 3.62 eV, and at 3.79 eV all of them do, a spread of 0.17 eV. By axis, it is first reached at 3.72 eV along a, 3.62 eV along b and 3.79 eV along c. In between, the strongest absorption falls back to 1.2 per μm, at 3.72 eV.", "Up to 10 eV, the mean ε₂, smoothed by 0.1 eV, has peaks of 3.6 at 5.0 eV and 3.7 at 8.6 eV.", "The shift exceeds the gap that it corrects, so the strength of the absorption near the edge is uncertain. With an empty 5f shell, the real absorption can begin far under HSE06's gap. UO₃'s begins about 1 eV under it (Wei et al., Chem. Sci. 16, 6744, 2025), and uranyl salts absorb from 2.5 eV (Skrodzki et al., Sci. Rep. 8, 11629, 2018), though our HSE06 gives UO₂F₂ a gap of 5.0 eV. If p, d or f levels of uranium form a band edge, spin–orbit coupling mixes them, which can brighten a weak or forbidden transition, though not one that parity forbids, and can shrink the spread between polarisations. r²SCAN misplaces the f levels of uranium, so the transitions from or to them are unreliable.", "Spin–orbit coupling, which is left out, narrows the least direct gap by 0.47 eV, and may move the onsets by as much. A solar cell's efficiency could be far from this one.", "A uranyl group also absorbs light from about 2.5 eV (Skrodzki et al., 2018, Sci. Rep. 8, 11629), by an excitation within the group, which a band gap leaves out.", "The remaining notes are on the crystal's structure and ground state.", "The ground state's band edges weren't searched for again with spin–orbit coupling, so its gap with that may be too wide."]}, "run_times": {"this_property": ["HSE06 single point with band energies (62 atoms, 8 k-points, bands at 4 k-points): 15 min on 32 vCPUs (Intel Xeon).", "r²SCAN single point with independent-particle optics (62 atoms, 18 k-points, 618 bands, k·p interpolation between the k-points): 3.9 min on 16 vCPUs (Intel Xeon).", "r²SCAN single point with independent-particle optics (62 atoms, 18 k-points, 1 k-point for the optics, 259 empty bands): 78 s on 16 vCPUs (Intel Xeon).", "Together these used 9.2 vCPU-hours."]}}